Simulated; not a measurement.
{"material": "amorphous Nb₀.₆Ta₀.₄O₂.₅ on Si", "family": "amorphous insulators on silicon, germanium and other cubic channels", "design": {"channel": "Si", "host": "Nb", "guest": "Ta", "share": 0.4, "nitrogen": 0}, "what": "one cell of amorphous Nb₀.₆Ta₀.₄O₂.₅", "formula": "Nb17Ta11O70", "method": "Quenched from the melt with the learned potential PET-MAD, which also gave the vibrations, and relaxed with its cell in r²SCAN (our DFT code). The gap with vibrations is from one snapshot, so its difference from the gap at rest is noisy. A gap is at Γ. It passes over one filled level for every 20 anions, and up to as many empty ones that are spread over fewer than ten atoms. The number of empty levels that are passed over is 0 in r²SCAN, 0 in HSE06, and in dielectric-dependent PBE0 0 at rest and 1 in the snapshot. So those four gaps may not all end on the same level. With no empty level passed over in each, and the same filled ones, the gaps would be 3.40, 4.40, 5.06 and 4.73 eV. Our DFT code is version 0.2.0, and VASP is version 6.6.1, in our patched build r10. PET-MAD gives forces in two ways, as the gradient of its energy and by a quicker direct prediction, which needn't agree with it. This cell was quenched with the gradient, and the glasses in the method's own check against measurements with the direct forces. The optical permittivity is from r²SCAN in VASP.", "check_against_measurements": {"summary": "This method failed its check, against internal photoemission from one group on 12 channels and photoemission from seven groups on silicon. Between channels, a change in the insulator's conduction edge over the channel's valence edge was 0.68 eV off (root mean square), where 0.5 was allowed and predicting no change gives 0.70. A change of insulator was 0.69 eV off for electrons, against 0.64, and 0.87 for holes, against 0.92. Without silica, both were about twice as far off as predicting no change. Against internal photoemission, the conduction edges of insulators other than silica lay 0.5 eV too low on silicon, on average, and 0.5 eV too high on germanium. Barriers for holes were 0.7 eV too high on average, and Al₂O₃'s and HfO₂'s on silicon 0.9 to 2.3 eV too high. Nine of the alloy channels weren't compared, SiGe among them. The channel's gap, which the barrier for electrons subtracts, is unchecked, as are the density, the permittivity and the bonds.", "properties": {}}, "caveats": ["By our own rule, a cell is partly crystallised if its cations' strongest Bragg peak is over half a perfect crystal's. Glassy ones have 0.15 to 0.4 of it, and some lie between.", "The hybrid's gaps of these glasses can miss those of real films by about 2 eV either way. Silica's is 9.9 eV against a measured 8.9 (Afanas'ev and Stesmans, 2000)."], "quench_ps": 14.1, "partly_crystallised": false, "density_g_cm3": 5.054, "optical_permittivity_zz": 4.195, "gap_ev": {"r2scan": 3.397, "hse06": 4.404, "dielectric_dependent_pbe0": 5.065, "dielectric_dependent_pbe0_with_vibrations": 4.94}, "cations": {"Nb": {"anions_around": 5.235, "median_bond_angstrom": 1.93}, "Ta": {"anions_around": 5.818, "median_bond_angstrom": 1.961}}, "largest_force_left_ev_angstrom": 0.039, "structure_from_learned_potential": {"lattice_angstrom": [[11.583, 0.0, 0.0], [0.0, 11.583, 0.0], [0.0, 0.0, 11.583]], "sites_fractional": [["O", 0.1853, 0.6879, 0.74], ["O", 0.592, 0.6434, 0.0949], ["O", 0.6474, 0.9592, 0.1021], ["O", 0.1227, 0.297, 0.4367], ["Nb", 0.1699, 0.5841, 0.6273], ["O", 0.6327, 0.9697, 0.746], ["O", 0.9916, 0.228, 0.2401], ["Nb", 0.7539, 0.4176, 0.4763], ["Ta", 0.1567, 0.2253, 0.5847], ["O", 0.2657, 0.8597, 0.6019], ["O", 0.4734, 0.7875, 0.4915], ["Nb", 0.1002, 0.362, 0.2828], ["O", 0.6033, 0.3662, 0.0671], ["O", 0.6369, 0.7539, 0.6303], ["O", 0.8174, 0.5539, 0.0433], ["Nb", 0.492, 0.966, 0.1345], ["O", 0.2677, 0.4678, 0.6731], ["O", 0.4132, 0.7323, 0.728], ["Nb", 0.2971, 0.1911, 0.093], ["O", 0.4674, 0.4933, 0.2586], ["O", 0.7331, 0.1395, 0.3574], ["O", 0.2388, 0.5059, 0.9037], ["Ta", 0.2155, 0.6411, 0.9943], ["O", 0.9646, 0.986, 0.0237], ["Ta", 0.2859, 0.843, 0.7699], ["Nb", 0.5311, 0.3516, 0.2348], ["O", 0.6856, 0.3598, 0.2999], ["O", 0.435, 0.267, 0.1344], ["Nb", 0.8206, 0.2457, 0.2607], ["O", 0.1432, 0.9333, 0.7752], ["O", 0.3463, 0.6047, 0.0893], ["O", 0.414, 0.9348, 0.7948], ["O", 0.2961, 0.1409, 0.2612], ["Nb", 0.9706, 0.6496, 0.8015], ["Ta", 0.9078, 0.3585, 0.7476], ["Ta", 0.7018, 0.6513, 0.9686], ["O", 0.6361, 0.2107, 0.8409], ["O", 0.041, 0.3211, 0.6637], ["Nb", 0.5475, 0.824, 0.752], ["O", 0.1048, 0.8348, 0.3332], ["O", 0.25, 0.2537, 0.7208], ["O", 0.4907, 0.2461, 0.3559], ["Ta", 0.3015, 0.3714, 0.8235], ["Nb", 0.6391, 0.7246, 0.4656], ["Ta", 0.8132, 0.9375, 0.0788], ["O", 0.313, 0.7051, 0.312], ["O", 0.8124, 0.3282, 0.1237], ["O", 0.2681, 0.2752, 0.9539], ["O", 0.6062, 0.7688, 0.8873], ["O", 0.8188, 0.4245, 0.6256], ["O", 0.0137, 0.5544, 0.6624], ["O", 0.4366, 0.8168, 0.1457], ["O", 0.9668, 0.8996, 0.5123], ["O", 0.2724, 0.7739, 0.9283], ["O", 0.2975, 0.171, 0.5106], ["Ta", 0.3218, 0.8076, 0.4589], ["Nb", 0.379, 0.1062, 0.389], ["O", 0.8172, 0.6469, 0.834], ["O", 0.5113, 0.0626, 0.5005], ["Ta", 0.9088, 0.4215, 0.0246], ["O", 0.0541, 0.6667, 0.9372], ["O", 0.0825, 0.0872, 0.5994], ["O", 0.7651, 0.806, 0.4229], ["O", 0.4589, 0.3707, 0.8368], ["O", 0.5646, 0.6987, 0.3205], ["O", 0.878, 0.3516, 0.3906], ["O", 0.9783, 0.4588, 0.8679], ["O", 0.1498, 0.1118, 0.0967], ["O", 0.016, 0.4387, 0.1422], ["O", 0.976, 0.2534, 0.9808], ["O", 0.7694, 0.0291, 0.935], ["O", 0.2182, 0.3279, 0.192], ["O", 0.8894, 0.0006, 0.7381], ["O", 0.7938, 0.7892, 0.0256], ["O", 0.3871, 0.0583, 0.0474], ["O", 0.8566, 0.2126, 0.7613], ["Nb", 0.6365, 0.1564, 0.4885], ["Ta", 0.4638, 0.6577, 0.1938], ["O", 0.8781, 0.8927, 0.2322], ["O", 0.317, 0.9501, 0.3901], ["O", 0.7841, 0.3763, 0.8889], ["O", 0.6219, 0.5303, 0.8882], ["Nb", 0.62, 0.3661, 0.9113], ["O", 0.1344, 0.5111, 0.3375], ["Nb", 0.0132, 0.9435, 0.6703], ["Nb", 0.9384, 0.8276, 0.3686], ["O", 0.139, 0.6687, 0.1446], ["Nb", 0.9932, 0.1349, 0.0819], ["O", 0.9751, 0.7841, 0.7174], ["O", 0.2009, 0.6713, 0.4907], ["O", 0.9697, 0.6711, 0.3534], ["O", 0.4997, 0.0257, 0.2749], ["Nb", 0.7348, 0.0869, 0.792], ["O", 0.8366, 0.1073, 0.1582], ["O", 0.7252, 0.1168, 0.6065], ["O", 0.6995, 0.5686, 0.4647], ["Ta", 0.1418, 0.6738, 0.3036], ["O", 0.6359, 0.3224, 0.5244]]}, "structure_after_r2scan": {"lattice_angstrom": [[11.647, 0.181, -0.031], [0.181, 11.818, -0.026], [-0.031, -0.026, 11.197]], "sites_fractional": [["O", 0.195, 0.6809, 0.7387], ["O", 0.5942, 0.6498, 0.0916], ["O", 0.6575, 0.9535, 0.1113], ["O", 0.1177, 0.2897, 0.4489], ["Nb", 0.1756, 0.5794, 0.6223], ["O", 0.6167, 0.984, 0.7487], ["O", 0.9933, 0.2238, 0.2375], ["Nb", 0.7543, 0.415, 0.4822], ["Ta", 0.1522, 0.2151, 0.5954], ["O", 0.2556, 0.854, 0.5946], ["O", 0.4704, 0.7847, 0.4881], ["Nb", 0.0924, 0.3585, 0.2908], ["O", 0.5974, 0.3705, 0.0712], ["O", 0.6392, 0.7722, 0.6285], ["O", 0.8135, 0.5625, 0.0503], ["Nb", 0.5015, 0.9641, 0.1348], ["O", 0.2712, 0.4597, 0.6643], ["O", 0.4161, 0.7404, 0.7288], ["Nb", 0.2995, 0.1894, 0.0929], ["O", 0.4671, 0.4985, 0.2625], ["O", 0.7282, 0.1419, 0.3518], ["O", 0.2339, 0.5024, 0.8979], ["Ta", 0.2162, 0.6405, 0.9843], ["O", 0.9674, 0.9947, 0.0099], ["Ta", 0.2801, 0.8436, 0.7684], ["Nb", 0.5255, 0.3555, 0.2416], ["O", 0.6822, 0.3582, 0.3091], ["O", 0.4254, 0.2796, 0.1409], ["Nb", 0.8219, 0.244, 0.2611], ["O", 0.1336, 0.9269, 0.7784], ["O", 0.3576, 0.6095, 0.0722], ["O", 0.3999, 0.9408, 0.7907], ["O", 0.2997, 0.1434, 0.2625], ["Nb", 0.968, 0.6483, 0.7949], ["Ta", 0.9096, 0.3452, 0.766], ["Ta", 0.701, 0.6597, 0.9624], ["O", 0.6342, 0.2229, 0.8397], ["O", 0.052, 0.3135, 0.6938], ["Nb", 0.5413, 0.8373, 0.7494], ["O", 0.1131, 0.8193, 0.3381], ["O", 0.2656, 0.2476, 0.7181], ["O", 0.4876, 0.2479, 0.3674], ["Ta", 0.3044, 0.37, 0.8189], ["Nb", 0.6465, 0.7216, 0.4644], ["Ta", 0.8202, 0.9398, 0.0687], ["O", 0.318, 0.6989, 0.3023], ["O", 0.8077, 0.3294, 0.1249], ["O", 0.2716, 0.2785, 0.9537], ["O", 0.6033, 0.7798, 0.8884], ["O", 0.831, 0.4118, 0.6331], ["O", 0.0213, 0.5534, 0.6571], ["O", 0.4426, 0.8209, 0.1503], ["O", 0.965, 0.9052, 0.5043], ["O", 0.268, 0.7781, 0.9304], ["O", 0.2845, 0.1424, 0.517], ["Ta", 0.3208, 0.8049, 0.4485], ["Nb", 0.3798, 0.0971, 0.395], ["O", 0.8139, 0.6482, 0.8241], ["O", 0.5123, 0.0702, 0.5084], ["Ta", 0.9015, 0.4307, 0.0316], ["O", 0.0534, 0.6716, 0.9325], ["O", 0.0693, 0.0869, 0.6123], ["O", 0.775, 0.7916, 0.4152], ["O", 0.4601, 0.3814, 0.8349], ["O", 0.5715, 0.6936, 0.3204], ["O", 0.8801, 0.3461, 0.3931], ["O", 0.9716, 0.4672, 0.8767], ["O", 0.1523, 0.1168, 0.0849], ["O", 0.0029, 0.4397, 0.1605], ["O", 0.9746, 0.2628, 0.9708], ["O", 0.7618, 0.0362, 0.9362], ["O", 0.206, 0.323, 0.1941], ["O", 0.8738, 0.9914, 0.7348], ["O", 0.8007, 0.7951, 0.0124], ["O", 0.4004, 0.065, 0.0469], ["O", 0.8547, 0.2041, 0.7656], ["Nb", 0.6284, 0.1686, 0.4821], ["Ta", 0.4621, 0.6601, 0.1905], ["O", 0.8911, 0.895, 0.2257], ["O", 0.3233, 0.9461, 0.379], ["O", 0.7835, 0.3771, 0.8963], ["O", 0.6264, 0.5361, 0.8848], ["Nb", 0.6171, 0.375, 0.9112], ["O", 0.1364, 0.5016, 0.3544], ["Nb", 0.0037, 0.9412, 0.6707], ["Nb", 0.9434, 0.823, 0.3631], ["O", 0.147, 0.6458, 0.1418], ["Nb", 0.9943, 0.1406, 0.0712], ["O", 0.9747, 0.7798, 0.7082], ["O", 0.2116, 0.6649, 0.4848], ["O", 0.9754, 0.6662, 0.343], ["O", 0.507, 0.0266, 0.2783], ["Nb", 0.7252, 0.0936, 0.7878], ["O", 0.8433, 0.1094, 0.154], ["O", 0.719, 0.1236, 0.6031], ["O", 0.7036, 0.5668, 0.4804], ["Ta", 0.1429, 0.6578, 0.307], ["O", 0.6365, 0.3296, 0.5365]]}, "run_times": ["r²SCAN and HSE06 on the channel's crystal in our DFT code (8 atoms): 26 s on 16 vCPUs (Intel Xeon).", "melt and quench of the insulator on the channel with PET-MAD, 10 runs (209 atoms): 807 to 1,215 s each on 16 vCPUs (AMD EPYC).", "r²SCAN relaxation of the stack in our DFT code, 10 runs (209 atoms): 118 to 696 s each on 16 vCPUs (AMD EPYC, Intel Xeon).", "melt, quench and vibrations of the glass with PET-MAD, on its energy's gradient, 6 runs (98 atoms): 3,064 to 4,422 s each on 4 vCPUs (AMD EPYC).", "r²SCAN relaxation of the glass in our DFT code, 6 runs (98 atoms): 240 to 503 s each on 16 vCPUs (AMD EPYC, Intel Xeon).", "levels of the glass in our DFT code, once with HSE06 and twice with dielectric-dependent PBE0, 6 runs (98 atoms): 241 to 470 s each on 16 vCPUs (AMD EPYC, Intel Xeon)."]}